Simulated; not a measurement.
{"formula": "Li6Nb2O7", "space_group": "P-1", "property": "Bader charges", "method": {"name": "r²SCAN, with Bader's analysis of the density", "program": "our DFT code", "known_error": "In our tests on over 100 crystals, our DFT code's and VASP's mean charges of an element differed by 0.01 e in the median, and by about 0.3 e at most, in perchlorates, where our DFT code's match a calculation with all the electrons."}, "notes": ["A Bader charge is not an oxidation state: in a salt it's usually smaller, and in an alloy it also counts how the atoms share the space.", "Our own script averages the atoms' charges, and gives any maximum of the density on a bond between two like atoms of a non-metal or metalloid to those atoms."], "caution": "The crystal's structure or ground state is in some doubt; see the notes after the results.", "structure": {"cell": {"a": 5.154, "b": 5.253, "c": 5.937, "alpha": 85.35, "beta": 70.21, "gamma": 76.77}, "sites": [["Li", "2i", 0.2507, 0.5789, 0.4518], ["Li", "2i", 0.2565, 0.1155, 0.1548], ["Li", "2i", 0.3135, 0.1348, 0.688], ["Nb", "2i", 0.2732, 0.6286, 0.9397], ["O", "1a", 0, 0, 0], ["O", "2i", 0.0015, 0.4837, 0.2298], ["O", "2i", 0.4698, 0.7561, 0.1458], ["O", "2i", 0.4877, 0.7522, 0.6389]], "relaxed_in": "r²SCAN", "starting_structure": "a calculated one from the Open Quantum Materials Database"}, "values": {"mean_charges_e": {"Li": 0.9, "Nb": 2.35, "O": -1.44}, "mean_basin_volumes_Å3": {"Li": 3.1, "Nb": 10.1, "O": 15.4}}, "ground_state": {"method": "r²SCAN", "program": "our DFT code", "energy_above_hull_meV_per_atom": 66, "magnetic_order": "none"}, "notes_on_the_results": {"notes": ["The remaining notes are on the crystal's structure and ground state.", "In r²SCAN, a gap as narrow as this crystal's is often half the real one, or less."]}, "run_times": {"this_property": ["Our DFT code, r²SCAN single point with Bader charges (15 atoms, 280 k-points): 11 s on 16 vCPUs (AMD EPYC)."]}}